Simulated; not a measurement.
{"formula": "BaS", "space_group": "Fm-3m", "property": "point defect", "of": {"defect": "La on Ba's site"}, "method": {"name": "r²SCAN+rVV10 supercell at one k-point, searched from several starting structures in PBEsol, corrected for its size, and set against HSE06's band edges", "program": "VASP 6.6.1, with our DFT code for the band edges and the permittivity, and pydefect 0.10.1 for the correction"}, "notes": ["Charges from +1 to −1 were calculated, in a supercell of 54 atoms whose images lie 13.6 Å apart. There, at one mean-value k-point, away from Γ, VASP relaxed nine defect structures with PBEsol, and then, with r²SCAN+rVV10, the best at each charge that the defect held. A relaxation stops, often at its first step in the second functional, once it is predicted to gain under 4 meV more in the first or 8 meV in the second, and that gain is counted. One that runs out of steps may have up to 50 meV left. The size correction (after Kumagai and Oba) uses a static permittivity of 12.7.", "The remaining notes are on the crystal's structure and ground state.", "The gap in r²SCAN+rVV10 is typically 20 to 30% too narrow, by our tests."], "caution": "Some of these results are doubtful; see the notes after them.", "structure": {"cell": {"a": 6.392}, "sites": [["Ba", "4a", 0, 0, 0], ["S", "4b", 0.5, 0.5, 0.5]], "relaxed_in": "r²SCAN+rVV10", "starting_structure": "a measured one from the Crystallography Open Database"}, "values": {"host_band_gap_eV": 3.12, "stable_charges": [1, 0], "transition_levels": [{"charges": "+1/0", "above_valence_band_eV": 3.08, "below_conduction_band_eV": 0.04, "kind": "shallow donor"}], "formation_energy_with_fermi_level_at_valence_band_top_eV": {"+1": -2.74, "0": 0.35}, "formation_energy_with_fermi_level_in_mid_gap_eV": -1.18, "growth_for_these_energies": {"favours_the_defect": "most", "chemical_potentials_from_elements_at_0_K_eV": {"La": -0.04, "Ba": 0.0}, "in_equilibrium_with": ["solid LaS from the Materials Project"]}}, "ground_state": {"method": "r²SCAN+rVV10", "program": "our DFT code", "energy_above_hull_meV_per_atom": 0, "magnetic_order": "none"}, "notes_on_the_results": {"notes": ["Aligned by the mean electrostatic potential, HSE06's valence-band top lies 0.40 eV below r²SCAN+rVV10's, and its conduction-band bottom 0.31 eV above r²SCAN+rVV10's, whose gap is 2.41 eV with the supercell's settings. Unless it is said below, a deep level stays put while those edges move, so its depth changes by that edge's shift.", "The level (+1/0) is shallow: no deeper state of its electron was found by a search that began in PBEsol, and a hydrogen-like model with a calculated band mass of 0.42 free-electron masses binds it by roughly 0.035 eV.", "At a charge of +1, it has 6 S at 2.97 Å, where Ba had 6 S at 3.20 Å.", "Where La has a partly filled d or f shell, its levels are less sure, since r²SCAN misplaces such a shell. At a charge of −1 the extra electrons spread widely from each of the search's usual starting structures that settled in PBEsol, whose conduction band lies too low. So three distorted starting structures were relaxed again at a k-point where that band lies 0.26 eV higher. None gave a settled structure with those electrons localised in the gap. A DX centre isn't ruled out.", "With the Fermi level less than 2.74 eV above the valence-band top its energy is below zero, so it would form until it had pushed the Fermi level back.", "Only the nearest neighbours are listed, so longer bonds may be left out. HSE06 often makes so wide a gap too narrow, by a few tenths of an eV or, in the widest, by over 2 eV, so levels may lie further from one edge or both than is given, and one just inside the true gap may be missed. The edges' error also passes into the formation energies of charged states, and of those with a shallow or localised carrier."], "on_the_method": {"known_error": "Twenty donors' levels were 0.15 eV from measured ones on average, but the seven deeper than 0.1 eV were 0.4 off and the worst 1.4; formation energies were 0.5 eV off for Schottky and Frenkel pairs, nearly all in halides, and a like calculation of neutral oxygen vacancies was 0.8 eV off."}}, "run_times": {"this_property": ["Our DFT code, r²SCAN single point, 2 runs (2 atoms): 4 s (5×5×5 k-mesh) and 4 s (8×8×8 k-mesh) on 4 vCPUs (AMD EPYC).", "Our DFT code, r²SCAN single point with band energies, 3 runs (2 atoms, 5×5×5 k-mesh): from 3 s (bands at 6 k-points) to 5 s (bands at 47 k-points) on 4 vCPUs (AMD EPYC), summing to 12 s.", "Our DFT code, HSE06 single point with band energies (2 atoms, 5×5×5 k-mesh, bands at 2 k-points): 10 s on 16 vCPUs (Intel Xeon).", "Our DFT code, r²SCAN single point with band energies (2 atoms, 7×7×7 k-mesh, bands at 4 k-points): 4 s on 4 vCPUs (Intel Xeon).", "Our DFT code, r²SCAN DFPT Γ-point phonons, permittivity and Born charges with their ground state (2 atoms, 6×6×6 k-mesh, further k-points of its own for the field's response): 11 s on 4 vCPUs (Intel Xeon).", "pydefect, finite-size charge corrections, 8 runs: 1 to 2 s each on 4 vCPUs (AMD EPYC), summing to 14 s.", "Its runs, timed or not, include those on the perfect crystal, and any on an element, but not those behind its hull of competing phases."]}}